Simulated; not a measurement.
{"formula": "SiP2", "space_group": "Pa-3", "property": "relaxed structure and ground state", "method": {"name": "r²SCAN+D3", "program": "dft", "in_general": "The crystal is relaxed with density functional theory in a plane-wave PAW code, using r²SCAN+D3, with spin. That is r²SCAN, a meta-GGA functional, with the D3(BJ) correction for dispersion forces. DFT starts from a learned potential's guess (PET-MAD or PET-OMat) where that lies near the starting structure, and from the starting structure too where the guess goes far. A few collinear magnetic orders are tried wherever a moment survives, and the relaxation keeps the starting symmetry unless such an order lowers it. All this is at 0 K, for perfectly ordered crystals, without zero-point energy, spin–orbit coupling or a Hubbard U. D3 adds an attraction between pairs of atoms, whose strength goes by their elements and their numbers of neighbours. It is used with Becke–Johnson damping and without its three-body term. D4 has one, but its pair terms differ too, since they depend on charges and have other fitted numbers. In the binding between layers, chains or molecules, that difference outweighed the triples in about half of 38 crystals that we compared. For some elements the pairs' strength can change abruptly with the number of neighbours, which put steps of up to 75 meV per atom in the energies of their measured crystals as we scaled the cells. Such steps turned up with Cr, Mn, Fe, Co, Ni, Ge, Mo, Tc, Ru, Pd, In, Sn, W, Re, Tl and Pb, though seldom with some of them."}, "values": {"volume_Å3_per_atom": 15.37, "density_g_per_cm3": 3.24, "formation_energy_eV_per_atom": -0.191, "band_gap_eV": 0.0, "magnetic_order": "none"}, "structure": {"cell": {"a": 5.692}, "sites": [["Si", "4a", 0, 0, 0], ["P", "8c", 0.3911, 0.3911, 0.3911]], "relaxed_in": "r²SCAN+D3", "starting_structure": "a measured one from the Crystallography Open Database", "before_relaxation": {"space_group": "Pa-3", "cell": {"a": 5.691}, "sites": [["Si", "4a", 0, 0, 0], ["P", "8c", 0.3906, 0.3906, 0.3906]]}}, "measured": ["Measured at an unlisted temperature: a = 5.691 Å (Zeitschrift für Kristallographie 167, 1, 1984; COD 8104412). The relaxed volume is 0.1% larger. In the measured cell, the relaxed fractional coordinates put every atom within 0.01 Å of its measured place."], "notes_on_the_results": {"notes": ["Relaxed SiP₂: space group Pa-3, 12 atoms in the primitive cell, 15.37 Å³ per atom, 3.24 g/cm³", "Neighbours: Si has 6 P at 2.39 Å [SiP₆ octahedron, angles 86 to 94°]. P has 1 P at 2.15 Å and 3 Si at 2.39 Å.", "Formation energy: −0.191 eV per atom, from Si (space group Fd-3m) and black P (space group Cmce; measured enthalpies start from red P or else from white P, which lies higher).", "Magnetism: no moments survive from a start with parallel spins.", "Band gap (r²SCAN+D3): none, as the valence and conduction bands overlap, by at least 0.63 eV. The density of states at the Fermi level, averaged over about 0.1 eV, is 0.12 per eV per atom."]}, "run_times": {"this_calculation": ["r²SCAN+D3 single point, 4 runs (12 atoms): from 4 s (54 k-points, spin-polarised) to 7 s (432 k-points) on 4 vCPUs (AMD EPYC), summing to 21 s.", "r²SCAN+D3 relaxation (12 atoms, 250 k-points, 5 steps): 6 s on 16 vCPUs (AMD EPYC).", "r²SCAN+D3 single point with band energies, 2 runs (12 atoms, 250 k-points): 5 s (bands at 9 k-points) and 8 s (bands at 69 k-points) on 4 vCPUs (AMD EPYC).", "r²SCAN+D3 single point with band energies (12 atoms, 250 k-points, bands at 249 k-points): 8 s on 16 vCPUs (AMD EPYC).", "s-dftd3, D3 dispersion energies at several volumes (12 atoms): 1 s on 4 vCPUs (AMD EPYC).", "Together these used 6.1 vCPU-minutes."]}}